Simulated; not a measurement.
{"formula": "Gd4PtCd", "space_group": "F-43m", "property": "Mössbauer parameters", "of": {"nucleus": "155Gd"}, "method": {"name": "r²SCAN", "program": "dft", "known_error": "In our tests its isomer shifts missed 17 measured ones by 0.02 mm/s on average, of a range of 0.7."}, "notes": ["The parameters are for atoms at rest. Velocities are for the γ ray of 86.5 keV. The coupling is eQVzz, for the ground level's tabulated quadrupole moment Q of +1270 mb (Stone, IAEA, INDC(NDS)-0833, 2021). A site's number counts its element's sites in the structure's order.", "The isomer shift is against a source in SmPd₃, from the density at the nucleus by a straight line that is fitted to the measured shifts of 17 sites. Thirteen of those sites are in closely related silicides, and none is in an oxide. In our tests on three metals, Vzz was 0.4 to 1.6 times the measured one.", "Spin–orbit coupling is left out, which can move the gradients at and beside Gd and Pt. In our tests it moved some heavy elements' by next to nothing, and Bi's in Bi₂Se₃ by over half.", "The gradients are those of the magnetic state, whose order, uneven filling of the orbitals or slight distortion can give a site a gradient or an asymmetry that the structure's symmetry forbids.", "Where the asymmetry is near 1, the signs and Vzz's axis say little.", "A range runs over a site's atoms, which the magnetic state makes differ.", "The remaining notes are on the crystal's structure and ground state.", "r²SCAN can choose the wrong magnetic order in a metal."], "caution": "The crystal's structure or ground state is in some doubt; see the notes after the results.", "values": {"sites": {"Gd1": {"isomer_shift_mm_per_s": 0.11, "quadrupole_coupling_mm_per_s": {"from": -1.25, "to": -0.79}, "Vzz_1e21_V_per_m2": {"from": -2.85, "to": -1.79}, "asymmetry": {"from": 0.0, "to": 0.92}, "Vzz_axis": "along ⟨111⟩"}, "Gd2": {"isomer_shift_mm_per_s": 0.15, "quadrupole_coupling_mm_per_s": {"from": 1.3, "to": 1.35}, "Vzz_1e21_V_per_m2": {"from": 2.96, "to": 3.07}, "asymmetry": {"from": 0.42, "to": 0.57}}, "Gd3": {"isomer_shift_mm_per_s": 0.13, "quadrupole_coupling_mm_per_s": {"from": -6.34, "to": -5.29}, "Vzz_1e21_V_per_m2": {"from": -14.4, "to": -12.0}, "asymmetry": {"from": 0.06, "to": 0.33}, "Vzz_axis": "along ⟨110⟩"}}, "mean_isomer_shift_mm_per_s": 0.13}, "structure": {"cell": {"a": 13.822}, "sites": [["Gd", "16e", 0.1015, 0.1015, 0.1015], ["Gd", "24f", 0.3139, 0, 0], ["Gd", "24g", 0.5589, 0.25, 0.25], ["Pt", "16e", 0.893, 0.893, 0.893], ["Cd", "16e", 0.33, 0.33, 0.33]], "relaxed_in": "r²SCAN", "starting_structure": "a calculated one from the Open Quantum Materials Database"}, "ground_state": {"method": "r²SCAN", "program": "dft", "energy_above_hull_meV_per_atom": 3, "magnetic_order": "ferrimagnetic"}, "notes_on_the_results": {"notes": ["No hyperfine field is given, since in our tests at Eu and Gd its contact part was 3 to 8 times the whole measured field.", "The remaining notes are on the crystal's structure and ground state.", "In its magnetic order, a distortion strains the crystal by up to 0.7% and shifts atoms by up to 0.04 Å, which is averaged out in the structure that is given."]}, "run_times": {"this_property": ["r²SCAN single point with electric field gradients, 2 runs (24 atoms, spin-polarised): 9.4 min (5×5×5 k-mesh) and 16 min (7×7×7 k-mesh) on 16 vCPUs (Intel Xeon)."]}}